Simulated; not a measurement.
{"formula": "Ca2Sn", "space_group": "Pnma", "property": "point defect", "of": {"defect": "interstitial H"}, "method": {"name": "HSE06 supercell at one k-point, with the atoms held where r²SCAN left them after a search in PBEsol, and corrected for its size", "program": "VASP 6.6.1, with our DFT code for the band gap and the permittivities, and pydefect 0.10.1 for the correction", "known_error": "Hydrogen's levels were 0.09 eV from measured ones on average in eight semiconductors."}, "notes": ["VASP then ran HSE06 on three of the defect's structures and on the perfect cell, with the atoms held. Those are the states that were stable in r²SCAN or might become so, and the hybrid hasn't tested any other charge. The valence-band top is the perfect cell's highest level, moved by r²SCAN's step from its k-point to the true top, and the gap of 0.4 eV is HSE06's by our DFT code. These values leave out spin–orbit coupling, which hardly changes the ground state's gap.", "Only its likeliest places were calculated, so a lower one may have been missed. Only the nearest neighbours are listed, so longer bonds may be left out.", "A shallow level's depth isn't the hybrid's own, since the model takes its mass and permittivity from the study in r²SCAN."], "caution": "Some of these results are doubtful; see the notes after them.", "structure": {"cell": {"a": 7.926, "b": 5.067, "c": 9.532}, "sites": [["Ca", "4c", 0.0216, 0.25, 0.1839], ["Ca", "4c", 0.1574, 0.25, 0.5715], ["Sn", "4c", 0.2508, 0.25, 0.8921]], "relaxed_in": "r²SCAN", "starting_structure": "a calculated one from the Materials Project"}, "values": {"host_band_gap_eV": 0.39, "stable_charges": [0, -1], "transition_levels": [{"charges": "0/-1", "above_valence_band_eV": 0.0, "below_conduction_band_eV": 0.39, "kind": "shallow acceptor"}]}, "ground_state": {"method": "r²SCAN", "program": "our DFT code", "energy_above_hull_meV_per_atom": 0, "magnetic_order": "none"}, "notes_on_the_results": {"notes": ["Charges from +1 to −1 were calculated, in a supercell of 48 atoms whose images lie 12.4 Å apart. There, at one mean-value k-point, away from Γ, VASP relaxed twelve defect structures with PBEsol, and then, with r²SCAN, the best at each charge that the defect held. A relaxation stops, often at its first step in the second functional, once it is predicted to gain under 4 meV more in the first or 8 meV in the second, and that gain is counted. One that runs out of steps may have up to 50 meV left. The size correction (after Kumagai and Oba) uses a static permittivity of 22 to 26 by axis, from our DFT code's perturbation theory with r²SCAN. That functional gives this crystal a direct gap of only 0.31 eV, so the permittivity is a rough one, from a coarse k-mesh that avoids the points of high symmetry.", "As the Fermi level rises through the gap, the defect's charge goes from 0 to −1. (0/−1) is shallow: no deeper state of its hole was found, and a hydrogen-like model with a calculated band mass of 0.36 free-electron masses binds it by under 0.01 eV. No positive state was found to be stable in the gap (though the crossing (+1/−1) lies only 0.15 eV inside the valence band).", "Counting from the valence-band top, the study from r²SCAN's energies, in the same gap, has (0/−1) shallow, under 0.01 eV from the valence-band top by a hydrogen-like model.", "At a charge of −1, it has 4 Ca at 2.13 to 2.39 Å.", "In HSE06 some of the charge is in a band at a charge of 0, so that state is left out.", "These further numbers aren't settled. A state at a charge of 0 isn't counted, since some of the charge is in a band. If it is counted, then by HSE06's own states, at +1, 0 and −1, (0/−1) lies 0.03 eV inside the valence band. The energy of so spread a hole depends on the cell. At its one k-point, the perfect crystal's highest filled level lies 0.17 eV below the valence-band top, and the hole gains up to 0.09 eV by exchange with itself.", "The remaining notes are on the crystal's structure and ground state.", "In r²SCAN, a gap as narrow as this crystal's is often half the real one, or less."]}, "run_times": {"this_property": ["Our DFT code, r²SCAN single point (12 atoms, 45 k-points): 11 s on 4 vCPUs (AMD EPYC).", "Our DFT code, HSE06 single point with band energies (12 atoms, 54 k-points, bands at 3 k-points): 4.5 min on 16 vCPUs (AMD EPYC).", "Our DFT code, r²SCAN single point with band energies (12 atoms, 54 k-points, bands at 4 k-points): 12 s on 4 vCPUs (AMD EPYC).", "Our DFT code, r²SCAN DFPT permittivity and Born charges with their ground state (12 atoms, 45 k-points): 3.5 min on 16 vCPUs (AMD EPYC).", "Our DFT code, r²SCAN DFPT Γ-point phonons with their ground state (12 atoms, 45 k-points): 17 min on 16 vCPUs (AMD EPYC).", "pydefect, finite-size charge corrections, 14 runs: 2 to 3 s each on 4 vCPUs (AMD EPYC), summing to 30 s.", "Its runs, timed or not, include those on the perfect crystal, and the semilocal search for the defect's structures."]}}